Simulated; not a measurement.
{"formula": "BaCuBi2", "space_group": "Cmcm", "property": "Bader charges", "method": {"name": "r²SCAN+rVV10, with Bader's analysis of the density", "program": "our DFT code", "known_error": "In our tests on over 100 crystals, our DFT code's and VASP's mean charges of an element differed by 0.01 e in the median, and by about 0.3 e at most, in perchlorates, where our DFT code's match a calculation with all the electrons."}, "notes": ["Sites are numbered by element in the order of the structure's list, and are given only where an element's atoms differ by 0.05 e or more.", "A Bader charge is not an oxidation state: in a salt it's usually smaller, and in an alloy it also counts how the atoms share the space.", "Our own script averages the atoms' charges, and gives any maximum of the density on a bond between two like atoms of a non-metal or metalloid to those atoms.", "Electrons between the atoms, as in an electride, count as an atom's unless the density has a maximum there.", "The values leave out spin–orbit coupling."], "structure": {"cell": {"a": 4.882, "b": 18.833, "c": 5.2}, "sites": [["Ba", "4c", 0, 0.1051, 0.25], ["Cu", "4c", 0, 0.3148, 0.25], ["Bi", "4c", 0, 0.4574, 0.25], ["Bi", "4c", 0, 0.7479, 0.25]], "relaxed_in": "r²SCAN+rVV10", "starting_structure": "a calculated one from the Alexandria database"}, "values": {"mean_charges_e": {"Ba": 1.27, "Cu": -0.15, "Bi": -0.56}, "charges_of_unlike_sites_e": {"Bi1": -0.72, "Bi2": -0.4}, "mean_basin_volumes_Å3": {"Ba": 28.9, "Cu": 18.0, "Bi": 36.3}}, "ground_state": {"method": "r²SCAN+rVV10", "program": "our DFT code", "energy_above_hull_meV_per_atom": 73, "magnetic_order": "none"}, "run_times": {"this_property": ["Our DFT code, r²SCAN+rVV10 single point with Bader charges (8 atoms, 400 k-points): 15 s on 16 vCPUs (AMD EPYC)."]}}